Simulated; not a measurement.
{"formula": "Bi2MnRuO8", "space_group": "Cmmm", "property": "relaxed structure and formation energy", "method": {"name": "r²SCAN+U (U = 1.7 eV on Mn)", "program": "dft", "known_error": "On oxides and halides with a U in our tests, it missed measured formation enthalpies by 0.03 eV per atom and volumes by 1% on average. Its competing phases and elements may have used any of our builds. Put on one zero, their energies agreed within 0.13 meV per atom in nine of ten, but about one magnetic run in fifty ended in another state."}, "notes": ["A learned potential took the relaxation's first steps, and DFT finished it. No distortion of lower symmetry was looked for, except any that an order of spins or orbitals brings, so the crystal may be unstable against one.", "The values with spin–orbit coupling rest on a further run, with no atom moved and the spins started along c. All the others leave it out. In our tests on four compounds of Pb, formation energies lay 0.12 eV per atom below measured enthalpies on average without the coupling, and 0.03 below with it.", "The hull is built from a list of measured and predicted phases of these elements, in the same method. Most of those were relaxed by a learned potential and then loosely by DFT, which in a few left the potential's cell as it was.", "The energies of the metals with a U, and of O₂, F₂ and Cl₂, each have a shift that is fitted to measured formation enthalpies.", "The states at the Fermi level are averaged over about 0.1 eV.", "A label such as O1 counts that element's sites, in the structure's order.", "Our list of phases has no other structure of this formula, so none was compared.", "The magnetic orders were compared without spin–orbit coupling, which is strong on Ru, and can change which is lowest.", "r²SCAN+U can choose the wrong magnetic order, or give one to a crystal that really has none."], "caution": "Some of these results are doubtful; see the notes after them.", "structure": {"cell": {"a": 6.654, "b": 6.71, "c": 6.709}, "sites": [["Bi", "4k", 0, 0, 0.2491], ["Mn", "2b", 0.5, 0, 0], ["Ru", "2c", 0.5, 0, 0.5], ["O", "4g", 0.2081, 0, 0], ["O", "4h", 0.2103, 0, 0.5], ["O", "8n", 0, 0.3193, 0.2618]], "relaxed_in": "r²SCAN+U (U = 1.7 eV on Mn)", "before_relaxation": {"source": "a calculated one from the Alexandria database", "space_group": "Cmmm", "cell": {"a": 6.786, "b": 6.888, "c": 6.803}, "sites": [["Bi", "4k", 0, 0, 0.2491], ["Mn", "2b", 0.5, 0, 0], ["Ru", "2c", 0.5, 0, 0.5], ["O", "4g", 0.2086, 0, 0], ["O", "4h", 0.2157, 0, 0.5], ["O", "8n", 0, 0.3221, 0.267]]}}, "values": {"formation_energy_eV_per_atom": -1.288, "energy_above_hull_meV_per_atom": 141, "band_gap_eV": 0.0, "states_at_fermi_level_per_eV_per_atom": 0.16, "unenhanced_sommerfeld_coefficient_mJ_per_K2_per_mol_of_atoms": 0.37, "density_g_per_cm3": 7.78, "volume_Å3_per_atom": 12.48, "magnetic_order": "antiferromagnetic", "kind_of_order_is_decided_in_this_method": true, "net_moment_μB_per_formula_unit": 0.0, "formation_energy_with_spin_orbit_eV_per_atom": -1.207, "band_gap_with_spin_orbit_eV": 0.0, "states_at_fermi_level_with_spin_orbit_per_eV_per_atom": null, "dimensions_of_bonding": 3, "is_polar": false, "nearest_neighbours_Å": {"Ru–O": 1.93, "Mn–O": 1.94, "Bi–O": 2.14}, "neighbours": {"Bi": "6 O (2 at 2.14, 2 at 2.17 and 2 at 2.19 Å) [BiO₆ octahedron, angles 79 to 101°]", "Mn": "6 O (2 at 1.94 and 4 at 2.13 Å) [MnO₆ octahedron, angles 69 to 111°]", "Ru": "6 O (2 at 1.93 and 4 at 2.01 Å) [RuO₆ octahedron, angles 74 to 106°]", "O1": "1 Mn at 1.94 Å and 2 Bi at 2.17 Å", "O2": "1 Ru at 1.93 Å and 2 Bi at 2.19 Å", "O3": "1 Ru at 2.01 Å, 1 Mn at 2.13 Å and 1 Bi at 2.14 Å"}, "shortest_distances_of_other_pairs_Å": {"Bi–Bi": 3.34, "Mn–Ru": 3.35, "Bi–Mn": 3.72, "Bi–Ru": 3.73}, "lowest_mixture_of_other_formulas": [{"formula": "BiMnRuO6", "space_group": "P312", "share_of_atoms": 0.75, "formation_energy_eV_per_atom": -1.505, "structure_is_from": "our own calculations"}, {"formula": "BiO2", "space_group": "C2/c", "share_of_atoms": 0.25, "formation_energy_eV_per_atom": -1.199, "structure_is_from": "the Materials Project"}], "energy_above_that_mixture_meV_per_atom": 141}, "notes_on_the_results": {"notes": ["Through its 6 O, Bi shares edges with 2 Bi, and corners with 4 Mn and 4 Ru. Through its 6 O, Mn shares edges with 2 Ru, and corners with 8 Bi. Through its 6 O, Ru shares edges with 2 Mn, and corners with 8 Bi.", "The formation energy is relative to rhombohedral Bi, Mn's fitted energy, hcp Ru and O₂'s fitted energy.", "Occupations of the d shells' natural orbitals, out of 1 for each spin, with U = 1.7 eV on Mn: Mn, majority 1.00, 0.99 × 2, 0.95, 0.63 and minority 0.19, 0.13, 0.06 × 2, 0.03.", "The electrons with a U may settle in several states, and this is the lowest that a search found in this cell.", "The crystal comes out as a metal with its U, which suits insulators: a U favours moments, and an order of charges or orbitals that would open a gap can be missed.", "In r²SCAN+U, opposed spins were also started from a structure in which octahedra of Mn had been given a Jahn–Teller distortion. Of those four starts, the lowest that still had large spins opposed to each other relaxes to a state that is ferrimagnetic, and lies 23 meV per Mn or Ru atom above the ground state.", "r²SCAN+U can leave a compound of trivalent Mn without a gap, and in another magnetic order, where the real one is an insulating antiferromagnet.", "No value is given for the states at the Fermi level with spin–orbit coupling, since the states vary too steeply with energy there for an average to describe them."]}, "run_times": {"relaxation_and_ground_state": ["The learned potential PET-OMat, first guess at the structure, which DFT may not use (12 atoms): 6 s on 4 vCPUs (Intel Xeon).", "r²SCAN+U single point, 10 runs (spin-polarised): from 10 s (12 atoms, 108 k-points, light settings) to 22 s (12 atoms, 72 k-points) on 4 vCPUs (AMD EPYC), summing to 2.5 min.", "r²SCAN+U single point, 15 runs (spin-polarised): from 9 s (24 atoms, 72 k-points, light settings) to 69 s (24 atoms, 54 k-points, light settings) on 16 vCPUs, summing to 7.1 min.", "r²SCAN+U search for the lowest filling of the orbitals, 2 runs (3×3×3 k-mesh, spin-polarised, light settings): 14 s (12 atoms) and 24 s (24 atoms) on 4 vCPUs (AMD EPYC).", "r²SCAN+U relaxation, 4 runs (spin-polarised): from 20 s (12 atoms, 256 k-points, 8 steps) to 74 s (12 atoms, 256 k-points, 9 steps) on 16 vCPUs, summing to 2.6 min.", "r²SCAN+U single point with band energies (24 atoms, 288 k-points, bands at 158 k-points, spin-polarised): 50 s on 16 vCPUs (AMD EPYC).", "r²SCAN+U single point with density of states (24 atoms, 54 k-points, 432-point k-mesh for the density of states, spin-polarised): 21 s on 16 vCPUs (AMD EPYC).", "r²SCAN+U+SOC single point with density of states (24 atoms, 54 k-points, 432-point k-mesh for the density of states): 84 s on 16 vCPUs (AMD EPYC).", "Together these used 3.5 vCPU-hours."]}}